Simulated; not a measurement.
{"formula": "TiPd6Cu", "space_group": "P4/mmm", "property": "Bader charges", "method": {"name": "r²SCAN, with Bader's analysis of the density", "program": "our DFT code", "known_error": "In our tests on over 100 crystals, our DFT code's and VASP's mean charges of an element differed by 0.01 e in the median, and by about 0.3 e at most, in perchlorates, where our DFT code's match a calculation with all the electrons."}, "notes": ["A Bader charge is not an oxidation state: in a salt it's usually smaller, and in an alloy it also counts how the atoms share the space.", "Our own script averages the atoms' charges, and gives any maximum of the density on a bond between two like atoms of a non-metal or metalloid to those atoms.", "Electrons between the atoms, as in an electride, count as an atom's unless the density has a maximum there."], "structure": {"cell": {"a": 5.495, "c": 3.837}, "sites": [["Ti", "1a", 0, 0, 0], ["Pd", "2f", 0, 0.5, 0], ["Pd", "4k", 0.2495, 0.2495, 0.5], ["Cu", "1c", 0.5, 0.5, 0]], "relaxed_in": "r²SCAN", "starting_structure": "a calculated one from the Alexandria database"}, "values": {"mean_charges_e": {"Ti": 1.61, "Pd": -0.31, "Cu": 0.28}, "mean_basin_volumes_Å3": {"Ti": 9.4, "Pd": 15.8, "Cu": 11.5}}, "ground_state": {"method": "r²SCAN", "program": "our DFT code", "energy_above_hull_meV_per_atom": 19, "magnetic_order": "none"}, "run_times": {"this_property": ["Our DFT code, r²SCAN single point with Bader charges (8 atoms, 784 k-points): 27 s on 4 vCPUs (AMD EPYC)."]}}